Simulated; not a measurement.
{"fragment": "MoO2I2", "formula": "MoO2I2", "covered_by": "Si*, 6 in the cell, or 5.4 a nm²", "face": "Mo(321)", "about": "Part of a network of reactions for the thermal atomic layer deposition of Mo on itself. The slab was cut from the crystal at rev-vdW-DF2's lattice (a = 3.149 Å), and is 8.2 Å thick, with its lowest 45% of atoms held. It has narrow (110) terraces, between close-packed steps. In rev-vdW-DF2's tests of this slab with Cl, CO and an adatom, a finer k-mesh than the energies' moved an energy of adsorption by up to 0.02 eV (0.9%), a wider cell (where the site was the same) by 0.010 eV (0.5%), and more held layers by 0.007 eV (0.4%), where the percentages are of those energies' mean size.", "method": "Plane-wave PAW DFT in our DFT code. rev-vdW-DF2 made the structures and vibrations, from starts that learned potentials proposed, and r²SCAN+rVV10, optB88-vdW and RPBE are single points on those structures. optB88-vdW is close kin to rev-vdW-DF2, so their agreement shows little. RPBE has no dispersion, so it binds large fragments too weakly, to the slab and to each other. A star marks what is adsorbed. Energies are electronic, with no zero-point energy unless they say so. PET-MAD ran with D3 dispersion. The slab is Mo66, with its lowest 30 atoms held, in a cell of 1.11 nm² by 25 Å, with a dipole correction. Its k-mesh is 2×2 shifted for structures and 3×3 for energies, which are extrapolated from a Gaussian smearing of 0.2 eV. Each energy had a search for lower electronic states. rev-vdW-DF2's also tested for a magnet, and the other methods have spin only where it found one. In a bond or a structure the slab's atoms are marked (s) and the layer's (l), and z is from the slab's highest atom under the layer alone. Atoms count as bonded within 1.22 times the sum of their covalent radii plus 0.1 Å, and hollows of different stacking aren't told apart. Wavenumbers are with the slab held still, so by the reduced mass the stretch of a bond to one of its atoms is too low, by up to about half where that atom is much the lighter. The layer is held still too, so the stretch of a heavy atom's bond to one of its light atoms can be several times too low. The layer serves as the surface. Its atoms stay near their places in the lowest arrangement found in which all touch the slab, and none of the slab's moves by over about 1.8 Å. Each energy is taken against that layer alone. Whatever the equation names is added to the whole layer. Whether such a layer would form, or last at a process's temperature, isn't tested here.", "the_layer_alone_in_rev-vdW-DF2": {"copies_by_their_bonds": {"Si to 6 Mo": 6}, "contacts_of_bonding_length_between_copies": {"Si–Si": 6}}, "known_errors": ["Against 9 binding energies of H, O and small molecules on Ru, Rh and Ir, derived from measurements, the mean absolute error was 0.33 eV (29% of the mean size) in rev-vdW-DF2, 0.49 (43%) in r²SCAN+rVV10, 0.33 (29%) in optB88-vdW and 0.29 (25%) in RPBE. In rev-vdW-DF2, all of them were too strong. RPBE's error is mostly that of NH₃ and two alkanes, which it binds too weakly or not at all. In rev-vdW-DF2, 7 differences between them of over 0.2 eV (0.61 on average) were 25% off, and 100% had the right sign. So rev-vdW-DF2 missed our pass mark (0.2 eV and 25%, with differences under 50% off and 85% right in sign). Trends between faces are barely tested. No measured case had a halogen, a precursor or a large ligand, or was on Mo or a compound.", "In all 26 whole reactions that were checked against tabulated enthalpies (of metal halides, carbonyls and RuO₄), all four methods put the way from the gaseous precursor to the film too far uphill, by a mean 1.6 to 1.9 eV a molecule (47% to 57% of the mean size). Their spread doesn't show this error, and how it's shared among the steps is unknown.", "That check is of clean faces. Among spectators only two values were checked, water's binding among O on Ru and CO's barrier to burning among O on Rh (with 0.44 of a layer, against the measured 0.5), and the mean absolute error was 0.18 eV (20% of the mean size) in rev-vdW-DF2, 0.33 (37%) in r²SCAN+rVV10, 0.18 (21%) in optB88-vdW and 0.27 (30%) in RPBE. These are too few for a pass.", "A lower arrangement may exist. A fragment that is no step's reactant has seldom had such a start.", "Of 161 random states and tops on covered faces, a search twice as long from another seed found one lower by over 0.1 eV for 29 (18%), by 1.12 eV at most, and only a higher one for 25. It found one for 1 of the 2 that had none.", "In 14 random cases with no spin in the narrower cells, VASP's r²SCAN+rVV10 gave the saddles' heights over their two ends within 0.008 eV of this program's on average (1.0% of their mean size), and 0.04 eV at worst."], "search": "The learned potential PET-MAD relaxed 112 starts, and then 96 changes to the lowest. The starts brought the free molecule down onto the layer, and as that could bond its centre to the surface, 72 more were docked. Another learned potential relaxed the lowest again, with more starts. DFT relaxed 6 of the proposed structures. The given state is from one that was taken from the path of a step.", "reaction": "MoO2I2(g) → MoO2I2*", "its_energy_eV": {"covered": {"rev-vdW-DF2": -4.49, "r²SCAN+rVV10": -4.97, "optB88-vdW": -4.43, "RPBE": -2.27, "range": "2.70 eV, 67% of their mean size (0.54 eV without RPBE)", "signs": "agree"}, "clean": {"rev-vdW-DF2": -7.06, "r²SCAN+rVV10": -7.81, "optB88-vdW": -6.9, "RPBE": -4.81}}, "rise_from_the_clean_face_eV": {"rev-vdW-DF2": 2.58, "r²SCAN+rVV10": 2.84, "optB88-vdW": 2.47, "RPBE": 2.53, "range": "0.37 eV, 14% of their mean size (0.37 eV without RPBE)", "signs": "agree"}, "in_rev-vdW-DF2": {"bonded": "Mo to 4 Mo and 1 Si; I to 1 Mo; I to 2 Mo; O to 1 Si; O to 2 Mo and 1 Si", "bonded_on_the_clean_face": "Mo to 6 Mo; I to 1 Mo; I to 3 Mo; O to 3 Mo; O to 2 Mo", "bonds_to_the_slab_Å": {"Mo1–Mo(s)": [2.55, 2.73, 3.1, 3.11], "Mo1–Si(l)": [2.89], "I2–Mo(s)": [2.85], "I3–Mo(s)": [2.92, 2.94], "O4–Si(l)": [1.68], "O5–Si(l)": [1.72], "O5–Mo(s)": [2.18, 2.44]}, "own_bonds_Å": {"Mo1–I2": 2.73, "Mo1–I3": 2.83, "Mo1–O4": 1.94, "Mo1–O5": 2.17}, "bader_charge_e": -2.43, "bader_charges_e": {"Mo1": 0.97, "I2": -0.35, "I3": -0.35, "O4": -1.33, "O5": -1.37}, "work_function_eV": {"the_layer_alone": 4.76, "with_it": 4.73}, "structure_Å": "Mo1 0.00 0.00 1.65; I2 -0.22 2.40 2.94; I3 2.58 -0.73 2.57; O4 -0.82 -1.67 2.21; O5 -2.04 0.50 1.07; Mo(s) -0.87 0.18 -0.74; Mo(s) 1.12 -1.71 -0.69; Mo(s) 0.22 2.69 0.13; Mo(s) 2.12 0.77 0.10; Si(l) -0.95 -2.61 0.82; Mo(s) 4.08 -1.11 0.07; Mo(s) -2.79 2.06 -0.64; Si(l) -3.28 -0.65 0.73"}, "doubts": ["Some of these results are doubtful; see the notes after them."], "notes_on_the_results": {"doubts": ["On PET-MAD 42 of 112 starts of MoO2I2* broke up, so it may split as it lands. Its state is only the lowest that stayed whole.", "On PET-MAD 84 of 112 starts of MoO2I2* on the clean face broke up, so it may split as it lands. Its state is only the lowest that stayed whole."]}, "run_times": ["a search for a fragment's layers with the learned potential PET-MAD (92 atoms): 1,812 s on 16 vCPUs (AMD EPYC).", "anneals by molecular dynamics, and relaxations with a learned potential, and not DFT (72 atoms): 118 s on one shared H100.", "relaxations with a learned potential, and not DFT, 2 runs (72 to 77 atoms): 1 to 12 s each on one shared H100.", "rev-vdW-DF2 relaxation of a slab in our DFT code, 9 runs (72 to 77 atoms): 67 to 406 s each on 16 vCPUs (AMD EPYC, Intel Xeon).", "rev-vdW-DF2 single point on a slab in our DFT code, with a search for lower electronic states, 4 runs (72 to 77 atoms): 23 to 454 s each on 16 vCPUs (AMD EPYC).", "a search for a fragment's poses with the learned potential PET-MAD (77 atoms): 692 s on 16 vCPUs (Intel Xeon).", "r²SCAN+rVV10 single point on a slab in our DFT code, with a search for lower electronic states, 2 runs (72 to 77 atoms): 201 to 490 s each on 16 vCPUs (AMD EPYC, Intel Xeon).", "optB88-vdW single point on a slab in our DFT code, with a search for lower electronic states, 2 runs (72 to 77 atoms): 59 to 64 s each on 16 vCPUs (Intel Xeon).", "RPBE single point on a slab in our DFT code, with a search for lower electronic states, 2 runs (72 to 77 atoms): 57 to 67 s each on 16 vCPUs (AMD EPYC, Intel Xeon).", "rev-vdW-DF2 force constants of an adsorbate by finite differences in our DFT code (77 atoms): 519 s on 16 vCPUs (AMD EPYC)."]}